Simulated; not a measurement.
{"series": "H beside Sn on the Ga site of β-Ga₂O₃ in a stack of amorphous Al₂O₃ on β-Ga₂O₃(-201), by its depth at interface 1, β-Ga₂O₃(-201) under amorphous Al₂O₃", "what_changes": "its depth, and with it the local bonds and strain, which differ from site to site", "about": "These values are gathered from the members' own records, and the series may have further members that aren't given here. A pair of members is compared in the methods that have both. The methods disagree on it if two put it in opposite orders, each by more than any stated margin, and it's otherwise too close to tell if one is within that margin. Signs are counted likewise. A percentage is null where the mean size is within the margin. Agreement between methods doesn't show that they're right.", "quantities": [{"quantity": "the binding energy against the free atoms or radicals, in eV, with the Fermi level at mid-gap in β-Ga₂O₃", "methods_and_checks": ["Plane-wave PAW DFT, with waves that fade out about a cutoff of 510 eV and end at 561, the one k-point (¼, ¼, ¼) and 0.01 eV of Gaussian smearing. The meta-GGA r²SCAN and the screened hybrid HSE06 each relaxed all the atoms, at a fixed lattice. The learned potential PET-MAD proposed the forms. Each defect is in its lowest held charge, and a group such as OH is whole unless a note says otherwise. A layer's band edges are calculated apart, in the same functional on a k-mesh, and lined up by the potential at its inner atoms. They are the bulk material's, and lack a thin layer's confinement, though a monolayer's are those of the lone sheet. A crystal's have r²SCAN's shift from spin–orbit coupling, which nothing else has, and a glass's lie in the tails of its bands. Against 10 measured activation energies of H₂'s reaction with dangling bonds and of the H's loss, with zero-point terms, HSE06 was 0.35 eV off on average (16% of their size). That missed our marks, but beat predicting no change between like cases. The others' mean misses were: HISS 0.36 eV (17%), r²SCAN 0.39 eV (18%). At the Si and Ge of a channel, its barriers counted from H₂ in the gas were on average 0.33 eV too low (21%), and its energies to free an H atom 0.48 eV too high (18%). Some of the measured barriers count from H₂ dissolved in the oxide, which could move that first error by 0.1 eV (6%) either way. Those are all in Si, SiGe, SiC or SiO₂, and no other material's, passivant's or step's energy was checked. r²SCAN's anharmonic X–H stretches were on average 2.6% from 12 measured ones, some of them on free surfaces. That failed our check, as it did no better between like cases than predicting no change. Against 10 measured levels of dangling bonds at Si and SiC under SiO₂, HSE06 was 0.58 eV off on average (28% of the gap). That failed our check, as it did no better between like cases than predicting no change. On Si its +1/0 levels were on average 0.31 eV too low (28%), and its 0/−1 levels 0.13 eV too high (12%). On SiC those of a C adatom over a second-layer C, which may not be the measured centre, were 2.01 eV too high (62%). Against 46 measured levels of main-group defects in bulk crystals, placed in the middle of such stacks' channels, HSE06 gave a value for 43, and was 0.13 eV off on average (7% of the gap). That missed our marks, but beat predicting no change between like cases. Against 24 measured levels of transition metals placed likewise, HSE06 was 0.18 eV off on average (13% of the gap). That passed our check. Against 9 measured levels in insulators, which are less surely assigned, HSE06 gave a value for 7, and was 0.54 eV off on average (8% of the insulator's calculated gap), mostly too low. That missed our marks, but beat predicting no change between like cases. Against 36 measured valence offsets at insulators, HSE06 was 0.73 eV off on average (36% of their size), mostly too low. That missed our marks, but beat predicting no change between like cases. HSE06's isotropic hyperfine couplings were a median of 22% from 9 measured ones. That missed our marks, but beat predicting no change between like cases. For amorphous Al₂O₃ on β-Ga₂O₃(-201), the HSE06 barrier for holes from β-Ga₂O₃ into amorphous Al₂O₃, as a mean over its interfaces, is 0.77 eV (14% of the latter layer's calculated gap) under the median of 3 laboratories' measurements, which span 0.8 eV. On amorphous Al₂O₃ on β-Ga₂O₃(-201): The Al₂O₃ has partly ordered, following the crystal, with its O in five planes, so it is no true glass, though its band edges are taken as the glass's."], "members": [{"member": "at a depth of 0.5 Å (Ga59, which was bonded to four O)", "note": "At mid-gap HSE06 has the charge +1 when bare, and +2 with the passivant. With the passivant: In HSE06 these atoms have left their sites in the clean stack, by up to 1.8 Å: in charge 0, O244. The energies and levels of such a charge include that rearrangement.", "HSE06": 3.3, "HISS": 3.58}, {"member": "at a depth of 2.3 Å (Ga49, which was bonded to six O)", "note": "At mid-gap HSE06 has the charge +1 when bare, and +2 with the passivant.", "HSE06": 2.92, "HISS": 2.99, "r²SCAN": 2.65}, {"member": "at a depth of 7.0 Å (Ga29, which was bonded to six O)", "note": "At mid-gap HSE06 has the charge +1 when bare, and +2 with the passivant.", "HSE06": 2.75, "HISS": 2.79, "r²SCAN": 2.48}]}, {"quantity": "the energy that passivation takes up, in eV, with atoms exchanged with their elements and the Fermi level at mid-gap in β-Ga₂O₃"}]}